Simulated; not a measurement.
{"formula": "PdBr3", "space_group": "C2/c", "property": "refractive index and optical absorption", "method": {"name": "r²SCAN+rVV10 by independent particles, moved to HSE06's gap, without excitons, local fields, phonons or spin–orbit coupling", "program": "dft", "known_error": "In our tests on 54 crystals with direct gaps over 1.2 eV, it missed the refractive index measured below the gap by 3% on average, while Abbe numbers were about a quarter too high, and absorption near the edge was often only half the measured."}, "notes": ["The onsets share the error of HSE06's gap. In our tests on nine compounds of Pd, Pt or Ir without moments, none an oxide, fluoride or chloride, HSE06 missed the measured gap by 0.3 eV on average, either way.", "Coordinates of k are in the reciprocal axes of the conventional cell."], "caution": "Some of these results are doubtful; see the notes after them.", "values": {"refractive_index_at_long_wavelengths": 3.75, "electronic_permittivity": 14.0, "refractive_index_at_589_nm": 3.24, "refractive_index_at_589_nm_by_polarisation": {"at 23° from c": 2.9, "along b": 3.52, "at 34° from a": 3.75}, "birefringence_at_long_wavelengths": 1.045, "birefringence_at_589_nm": 0.85, "abbe_number": null, "onset_of_direct_absorption_at_1_per_μm_eV": 1.34, "onset_above_band_gap_eV": 0.31, "onset_of_direct_absorption_at_10_per_μm_eV": 1.45, "direct_absorption_at_589_nm_per_μm": 69, "efficiency_of_an_ideal_solar_cell_0.5_μm_thick_by_direct_absorption_percent": 24.0}, "structure": {"cell": {"a": 6.276, "b": 11.047, "c": 12.227, "beta": 100.75}, "sites": [["Pd", "4c", 0.25, 0.25, 0], ["Pd", "4e", 0, 0.5885, 0.25], ["Br", "8f", 0.1111, 0.2484, 0.6203], ["Br", "8f", 0.1312, 0.4287, 0.1367], ["Br", "8f", 0.1417, 0.0929, 0.1227]], "relaxed_in": "r²SCAN+rVV10", "starting_structure": "a guess, made by putting other elements into another crystal's structure, and relaxing or resizing it with learned potentials"}, "ground_state": {"method": "r²SCAN+rVV10", "program": "dft", "energy_above_hull_meV_per_atom": 0, "magnetic_order": "none"}, "notes_on_the_results": {"notes": ["Every transition is moved up by 0.69 eV, which makes the least direct gap 1.18 eV, as in HSE06. The band gap in HSE06 is 1.03 eV, and without phonons nothing is absorbed between the two.", "The transition across r²SCAN+rVV10's least direct gap, at the zone-boundary point k = (0, 1, 0), is weak: its Kane energy 2|p|²/m is 0.04 eV, as a mean over polarisations. The first transition at that point whose mean Kane energy is 1 eV or more lies 0.46 eV higher.", "The polarisations' onsets lie close together: their spread, from where one reaches 1 per μm to where all do, is 0.07 eV.", "Up to 8 eV, the mean ε₂, smoothed by 0.1 eV, has peaks of 32 at 1.7 eV and 5.9 at 4.1 eV.", "Light of 589 nm lies above the direct gap, so the index there is the real part of a complex one, which we haven't tested and which can change fast with the wavelength. The mean index doesn't rise from 656 nm to 486, where it is 3.60 and 2.02, so it has no Abbe number.", "Sunlight (AM1.5G) offers 46.7 mA/cm² above the band gap of 1.03 eV, of which a film 500 nm thick on a mirror, with no reflection at its front, absorbs 35.7 by direct transitions. With only the radiative loss of a perfect absorber with that gap, a film's efficiency would be 24.0%. That is as uncertain as the absorption near the edge.", "The shift exceeds the gap that it corrects, so the strength of the absorption near the edge is uncertain.", "The remaining notes are on the crystal's structure and ground state.", "In r²SCAN+rVV10, a gap as narrow as this crystal's is often half the real one, or less."]}, "run_times": {"this_property": ["HSE06 single point with band energies (16 atoms, 45 k-points, bands at 10 k-points): 33 s on 32 vCPUs (Intel Xeon).", "r²SCAN+rVV10 single point with independent-particle optics (16 atoms, 105 k-points, 174 bands, k·p interpolation between the k-points): 22 s on 16 vCPUs (AMD EPYC).", "r²SCAN+rVV10 single point with independent-particle optics (16 atoms, 105 k-points, 1 k-point for the optics, 41 empty bands): 27 s on 16 vCPUs (Intel Xeon).", "Together these used 31 vCPU-minutes."]}}